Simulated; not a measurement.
{"formula": "LiZn2InS4", "space_group": "I-42m", "property": "band gap", "method": {"name": "HSE06, without phonons or spin–orbit coupling, but for the values that name the coupling", "program": "dft", "known_error": "In our tests on 150 semiconductors to which it gave 1 to 4 eV, HSE06 missed the measured gap by 0.3 eV on average, and was up to about 1 eV too narrow in ionic ones."}, "values": {"band_gap_eV": 3.23, "gap_type": "direct", "valence_top_at": "Γ", "conduction_bottom_at": "Γ", "least_direct_gap_eV": 3.23, "band_gap_with_spin_orbit_eV": 3.21}, "structure": {"cell": {"a": 5.501, "c": 11.097}, "sites": [["Li", "2a", 0, 0, 0], ["Zn", "4d", 0, 0.5, 0.25], ["In", "2b", 0, 0, 0.5], ["S", "8i", 0.244, 0.244, 0.1316]], "relaxed_in": "r²SCAN", "starting_structure": "a calculated one, made by putting other elements into a structure from the Materials Project or the Crystallography Open Database and relaxing it with the learned potential PET-OMat"}, "ground_state": {"method": "r²SCAN", "program": "dft", "energy_above_hull_meV_per_atom": 9, "band_gap_eV": 2.62, "magnetic_order": "none"}, "notes_on_the_results": {"notes": ["The gap with spin–orbit coupling is HSE06's, less the 0.02 eV that the coupling takes from the gap in r²SCAN on this structure."]}, "run_times": {"this_property": ["HSE06 single point (8 atoms, 75 k-points): 9 s on 16 vCPUs (Intel Xeon).", "r²SCAN+SOC single point with band energies (8 atoms, 75 k-points, with a search for the band edges over many further k-points): 20 s on 16 vCPUs (Intel Xeon).", "Together these used 7.7 vCPU-minutes.", "Of these, the runs added for a study of the band edges with spin–orbit coupling (methods run: r²SCAN+SOC) used 5.3 vCPU-minutes.", "A calculation may also rest on runs that weren't added for it."]}}